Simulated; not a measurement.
{"formula": "Zn2GaAl2", "space_group": "C2/m", "property": "electric field gradients and quadrupole couplings", "method": {"name": "r²SCAN", "program": "dft", "known_error": "In our tests on 74 crystals, 83 quadrupole couplings of various elements lay typically 10% from the measured ones, and within 25% four times in five, though small ones can be far off."}, "notes": ["The gradients are for atoms at rest. Vzz is the tensor's principal value of largest size. A coupling is the size of eQVzz/h, for the isotope's tabulated quadrupole moment Q (Stone, IAEA, INDC(NDS)-0833, 2021)."], "caution": "Some of these results are doubtful; see the notes after them.", "structure": {"cell": {"a": 12.072, "b": 4.825, "c": 2.811, "beta": 85.67}, "sites": [["Zn", "4i", 0.4048, 0, 0.2185], ["Ga", "2a", 0, 0, 0], ["Al", "4i", 0.2164, 0, 0.7438]], "relaxed_in": "r²SCAN", "starting_structure": "a calculated one from the Alexandria database"}, "values": {"sites": {"Zn": {"Vzz_1e21_V_per_m2": -3.19, "asymmetry": 0.19, "isotope": "67Zn", "quadrupole_coupling_size_MHz": 9.4, "highest_NQR_line_MHz": 2.8}, "Ga": {"Vzz_1e21_V_per_m2": -6.11, "asymmetry": 0.94, "isotope": "69Ga", "quadrupole_coupling_size_MHz": 25.3, "highest_NQR_line_MHz": 14.4}, "Al": {"Vzz_1e21_V_per_m2": -1.09, "asymmetry": 0.06, "Vzz_axis": "towards a neighbouring Zn", "isotope": "27Al", "quadrupole_coupling_size_MHz": 3.88, "highest_NQR_line_MHz": 1.16}}}, "ground_state": {"method": "r²SCAN", "program": "dft", "energy_above_hull_meV_per_atom": 105, "magnetic_order": "none"}, "notes_on_the_results": {"notes": ["By Löwdin's projections, Al's p orbital along the axis of Vzz holds 0.86 electrons, and the two across it 0.76 each on average. These counts move charge from anions to cations, so they compare only between sites with like neighbours, and to about 0.03 electron. In our tests an imbalance of under 0.2 electron followed the gradient poorly.", "At Zn and Ga, a coarser mesh of k-points may change the gradient by up to a quarter, or by 0.04 × 10²¹ V/m² where it is small.", "Where the asymmetry is near 1, Vzz's sign and axis say little."]}, "run_times": {"this_property": ["r²SCAN single point with electric field gradients, 2 runs (5 atoms): 12 s (2,560 k-points) and 19 s (5,184 k-points) on 16 vCPUs (AMD EPYC).", "r²SCAN single point (5 atoms, 1,080 k-points): 22 s on 4 vCPUs (AMD EPYC).", "Together these used 9.7 vCPU-minutes."]}}